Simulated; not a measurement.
{"formula": "MnNi3Pt12", "space_group": "P4/mmm", "property": "electric field gradients and quadrupole couplings", "method": {"name": "r²SCAN", "program": "our DFT code", "known_error": "In our tests on 74 crystals, none a known magnet or with a U, 83 quadrupole couplings lay typically 10% from the measured ones, but small ones can be far off, and in four salts with nearly degenerate d orbitals Fe's Mössbauer splittings were mostly 1.6 to 3 times too large."}, "notes": ["The gradients are for atoms at rest. Vzz is the tensor's principal value of largest size. A coupling is the size of eQVzz/h, for the isotope's tabulated quadrupole moment Q (Stone, IAEA, INDC(NDS)-0833, 2021). A site's number counts its element's sites in the structure's order. The gradients are calculated with harder PAW data than usual, which can change the gradients at elements other than Pt by about a tenth.", "Spin–orbit coupling is left out, which can move the gradients at and beside Pt. In our tests it moved some heavy elements' by next to nothing, and Bi's in Bi₂Se₃ by over half.", "The gradients are those of the magnetic state, whose order, uneven filling of the orbitals or slight distortion can give a site a gradient or an asymmetry that the structure's symmetry forbids. Where it makes a site's atoms differ, the largest is given. An NQR line leaves out the hyperfine field of that order, which would split it.", "The remaining notes are on the crystal's structure and ground state.", "r²SCAN can give a metal moments that are too large, or that the real one lacks, and can choose the wrong order."], "caution": "Some of these results are doubtful; see the notes after them.", "values": {"sites": {"Mn": {"Vzz_1e21_V_per_m2": -0.07, "asymmetry": 0.0, "isotope": "55Mn", "quadrupole_coupling_size_MHz": 0.548, "highest_NQR_line_MHz": 0.165}, "Ni1": {"Vzz_1e21_V_per_m2": null}, "Ni2": {"Vzz_1e21_V_per_m2": null}}}, "structure": {"cell": {"a": 3.871, "c": 15.44}, "sites": [["Mn", "1a", 0, 0, 0], ["Ni", "1b", 0, 0, 0.5], ["Ni", "2g", 0, 0, 0.253], ["Pt", "1c", 0.5, 0.5, 0], ["Pt", "1d", 0.5, 0.5, 0.5], ["Pt", "2h", 0.5, 0.5, 0.2519], ["Pt", "4i", 0, 0.5, 0.1281], ["Pt", "4i", 0, 0.5, 0.376]], "relaxed_in": "r²SCAN", "starting_structure": "a calculated one from the Alexandria database"}, "ground_state": {"method": "r²SCAN", "program": "our DFT code", "energy_above_hull_meV_per_atom": 18, "magnetic_order": "antiferromagnetic", "kind_of_order_is_decided_in_this_method": false}, "notes_on_the_results": {"notes": ["In 10²¹ V/m², Vzz comes out as −1.13 (asymmetry 0.00) at Ni1 and +3.55 (asymmetry 0.00) at Ni2. That isn't given as a value, since it changes much with the k-points.", "At Pt2, a coarser mesh of k-points changes the gradient by 15%.", "At Pt5, a coarser mesh of k-points changes the gradient by 6%.", "By Löwdin's projections, Pt1's d orbitals hold 9.03 electrons, and dxy + dx²−y² − (dxz + dyz)/2 − dz² is +0.09, with z along the axis of Vzz; Pt2's d orbitals hold 8.96 electrons, and dxy + dx²−y² − (dxz + dyz)/2 − dz² is +0.09, with z along the axis of Vzz; Pt4's d orbitals hold 8.99 electrons, and dxy + dx²−y² − (dxz + dyz)/2 − dz² is +0.09, with z along the axis of Vzz. These counts move charge from anions to cations, so they compare only between sites with like neighbours, and to about 0.03 electron. A positive imbalance makes Vzz more positive, but uneven p orbitals, which aren't counted, often outweigh it.", "The gradient at Pt1, Pt2, Pt3, Pt4 and Pt5 is what is left of large parts that cancel. In our repeats of gradients over 0.3 × 10²¹ V/m² that passed our other checks, our DFT code's and VASP's sizes differed by over a quarter at 3 of 36 sites of Pd and 12 of 55 of Pt.", "At Mn, a coarser mesh of k-points may change the gradient by up to a quarter, or by 0.04 × 10²¹ V/m² where it is small.", "The remaining notes are on the crystal's structure and ground state.", "The magnetic order is undecided, since the lowest states are too close to rank with confidence."]}, "run_times": {"this_property": ["Our DFT code, r²SCAN single point with electric field gradients, 2 runs (32 atoms, spin-polarised, 800 eV cutoff): 6.0 min (256 k-points) and 7.5 min (128 k-points) on 16 vCPUs (Intel Xeon).", "Our DFT code, r²SCAN single point (32 atoms, 324 k-points, spin-polarised): 1.8 min on 16 vCPUs (AMD EPYC).", "Together these used 4.1 vCPU-hours."]}}